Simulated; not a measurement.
{"formula": "TiSe2", "space_group": "P-3m1", "property": "relaxed structure and ground state", "method": {"name": "optB88-vdW", "program": "VASP 6.6.1", "in_general": "The crystal is relaxed with density functional theory in VASP, a plane-wave PAW code, using optB88-vdW, a nonlocal van der Waals functional, with spin. DFT starts from a learned potential's guess (PET-MAD or PET-OMat) where that lies near the starting structure, and from the starting structure too where the guess goes far. A few collinear magnetic orders are tried wherever a moment survives, and the relaxation keeps the starting symmetry unless such an order lowers it. All this is at 0 K, for perfectly ordered crystals, without zero-point energy, spin–orbit coupling or a Hubbard U. VASP gives the energies, forces and stresses, and our own optimiser moves the atoms and the cell, with the stress corrected for the finite cutoff."}, "values": {"volume_Å3_per_atom": 22.14, "density_g_per_cm3": 5.15, "formation_energy_eV_per_atom": -1.171, "band_gap_eV": 0.0, "magnetic_order": "none"}, "structure": {"cell": {"a": 3.551, "c": 6.083}, "sites": [["Ti", "1a", 0, 0, 0], ["Se", "2d", "1/3", "2/3", 0.2537]], "relaxed_in": "optB88-vdW", "starting_structure": "a measured one from the Crystallography Open Database", "before_relaxation": {"space_group": "P-3m1", "cell": {"a": 3.548, "c": 5.998}, "sites": [["Ti", "1a", 0, 0, 0], ["Se", "2d", "1/3", "2/3", 0.25]]}}, "measured": ["Measured at an unlisted temperature: a = 3.548 Å and c = 5.998 Å (Angewandte Chemie (German Edition) 60, 68, 1948; COD 1537860). The relaxed volume is 1.6% larger. In the measured cell, the relaxed fractional coordinates put every atom within 0.03 Å of its measured place."], "notes_on_the_results": {"notes": ["Relaxed TiSe₂: space group P-3m1, 3 atoms in the primitive cell, 22.14 Å³ per atom, 5.15 g/cm³", "Neighbours: Ti has 6 Se at 2.57 Å [TiSe₆ octahedron]. Se has 3 Ti at 2.57 Å. The shortest Ti–Ti distance is 3.55 Å.", "The strongest bonds, judged by their lengths, form layers, and the shortest contact between those is Se–Se at 3.63 Å.", "Formation energy: −1.171 eV per atom, from hcp Ti (space group P6_3/mmc) and trigonal Se (space group P3_121).", "Magnetism: no moments. No lower state came from starting with parallel spins.", "Band gap (optB88-vdW): none, as the valence and conduction bands overlap, by at least 0.56 eV. The density of states at the Fermi level, averaged over about 0.1 eV, is 0.30 per eV per atom."]}, "run_times": {"this_calculation": ["VASP, optB88-vdW single point, 3 runs (3 atoms, light settings): from 20 s (450 k-points, spin-polarised) to 31 s (450 k-points) on 16 vCPUs, summing to 73 s.", "The learned potential PET-OMat, finite-difference Hessian to precondition DFT's relaxation, 2 runs (3 atoms): 12 to 13 s each on 4 vCPUs (AMD EPYC).", "VASP, optB88-vdW relaxation, 2 runs (3 atoms): 87 s (375 k-points, 4 steps) and 3.2 min (1,944 k-points, 3 steps) on 16 vCPUs (Intel Xeon).", "VASP, optB88-vdW single point with band energies (3 atoms, 847 k-points, bands at 975 k-points): 2.4 min on 16 vCPUs (AMD EPYC).", "Together these used 2.2 vCPU-hours."]}}